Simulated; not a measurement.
{"what": "The passage of one Li atom through graphene with a divacancy whose 4 rim atoms are replaced by N and O in turn.", "series": ["Metals through graphene with a divacancy whose 4 rim atoms are replaced by N and O in turn (the metal changes)", "Li through openings in graphene (the opening changes)"], "method": "Plane-wave PAW DFT in our DFT code, with a smooth cutoff about 540 eV, Gaussian smearing of 0.05 eV, a dipole correction and a search for lower electronic states at each minimum and top. Structures, and every value that names no other method, are from r²SCAN+rVV10 on a shifted 2×2 k-mesh, at its own lattice constant. The values of HSE06+rVV10, rev-vdW-DF2, RPBE are single points at those structures, and not their own minima or saddles. HSE06's rVV10 has our DFT code's own fitted damping. RPBE has no dispersion. Each value under energies includes the change that r²SCAN+rVV10 gave on a shifted 4×4 k-mesh. The periodic cell is neutral, with one guest, and the sheet free-standing, with no substrate, metal film or field. Energies are static, with no zero-point or thermal terms, and with collinear spin and no spin–orbit coupling.", "search": "The learned potential PET-MAD-S 1.6 proposed the structures: it dropped the atom on up to ten spots of each face (or of one, where they're alike) and put it at 16 random places in the sheet, all within 2.5 Å of the defect's middle. The minima and tops given here were then relaxed in r²SCAN+rVV10, with every atom free and the cell fixed, the tops by a climbing elastic band. The atom was also dropped into the widest channel in r²SCAN+rVV10 itself. The path is the lowest over all those hops, which may be joined through copies by symmetry. Hops that looked far lower than the highest weren't climbed. No path was tried on which the atom stays behind in place of one of the sheet's, so a lower route may exist.", "lab_check": "The barriers are unchecked, as we found no measured one for a metal's passage through a known opening. Against related measurements, mostly on supported sheets or bulk crystals, r²SCAN+rVV10 missed two of our marks. Taking a top under the free atom's energy plus 0.3 eV as passable, it gave 4 of 5 reported outcomes (3 of them inferred with DFT's help), but not the only one that was blocked, Au at bilayer silica. For K on graphene it gave a binding 46% (0.46 eV) stronger, and a height just over 7% lower, than those on graphite, against marks of 25% and 7%. It met our marks on 6 bond lengths in graphene's holes (1.2% off on average; 4 are EXAFS fits of N-doped carbon powders) and on adatoms' sites and magnetism (5 of 6 right, but not Co's site).", "known_errors": "The search can miss a lower path or minimum. A second one, with other random starts and twice the effort, moved 5 of 58 random cases' barriers by over 0.1 eV: one down by 0.4 eV (53%), and four up by 8 to 14%. Another learned potential led DFT to a barrier over 0.1 eV lower in 2 of 27 (by 4 to 5%), and to such a deeper minimum in 1 of 28 (by 7% of its binding). Cells about twice as large moved 10 barriers by 0.05 eV on average (1.5% of their mean, but 45% of the smallest), and their binding energies by up to 7%, though the cases that depend most on the k-mesh weren't among them. In 4 cases VASP, on the same structures, differed by up to 0.02 eV in the barrier (at most 8%) and up to 0.13 eV in the binding energy (29% of that one).", "definitions": "A minimum counts if the guest has pulled none of the sheet's atoms from its place and lies within 3.3 Å of the defect's axis, or else only where no other was found. A landing is the lowest such one that an atom dropped from that side relaxed into, which can lie within the sheet, or at which the proposed paths stopped at over 0.5 Å from the middle on that side, if the way from there has the same top. A barrier is the path's top over that landing, so it leaves out the energy to get away again afterwards. The binding energy is the free atom's and the empty sheet's, less that of the deepest minimum that counts, which needn't lie on the path. A height is over the sheet's middle plane, as that lies about the atom. The solid metal is bcc Li.", "empty_sheet": {"cell": "C66O2N2", "unstrained_lattice_constant_A": 2.455, "faces_are_alike": true, "widest_straight_channel_radius_to_the_nuclei_A": 1.89, "buckling_A": 0.01, "cell_moment_muB": {"r²SCAN+rVV10": 0.0, "HSE06+rVV10": 0.0, "rev-vdW-DF2": 0.0, "RPBE": 0.0}, "work_function_of_the_upper_face_eV": 4.34, "about": "This is the lowest form that was found from starts near the plain cut. One whose atoms have hopped to other sites could be lower.", "largest_move_as_the_opening_relaxed_A": 0.11}, "free_atom_moment_muB": {"r²SCAN+rVV10": 1.0, "HSE06+rVV10": 1.0, "rev-vdW-DF2": 1.0, "RPBE": 1.0}, "outcome": "From above the atom relaxes as far as it does from below, so no barrier was found on the way in. What holds it back is the depth of its minimum. In r²SCAN+rVV10 the opening holds the atom 2.7 eV more tightly than the perfect sheet does, so getting away costs more than passing.", "energies": {"barrier_from_above_eV": {"r²SCAN+rVV10": 0.0}, "binding_energy_eV": {"r²SCAN+rVV10": 4.11, "HSE06+rVV10": 4.09, "rev-vdW-DF2": 3.96, "RPBE": 3.55}, "deepest_minimum_over_the_solid_metal_eV": {"r²SCAN+rVV10": -2.49}, "deepest_minimum_over_an_adatom_on_the_perfect_sheet_eV": {"r²SCAN+rVV10": -2.72, "HSE06+rVV10": -2.77, "rev-vdW-DF2": -2.65, "RPBE": -2.52}}, "agreement": {"binding_energy": "The 4 functionals span 0.56 eV (14% of r²SCAN+rVV10's value), and agree on the sign."}, "landing_from_above": {"height_A": -0.01, "nearest_neighbours_A": {"N": [1.9, 1.9], "O": [1.93, 1.93]}, "guest_hirshfeld_moment_muB": 0.0, "guest_bader_charge_e": 0.89, "largest_move_of_a_sheet_atom_A": 0.05, "cell_moment_muB": {"r²SCAN+rVV10": 0.0, "HSE06+rVV10": 0.0, "rev-vdW-DF2": 0.0, "RPBE": 0.0}, "work_function_of_the_upper_face_eV": 3.76}, "structures": {"about": "Cartesian positions in Å, from r²SCAN+rVV10, of the guest and of 24 of the sheet's atoms about its way.", "cell": [[14.728, 0.0, 0.0], [-7.364, 12.755, 0.0], [0.0, 0.0, 14.0]], "empty": ["C -1.78 2.49 0.00", "O -0.57 1.84 0.00", "C -1.82 3.90 0.00", "C 1.82 -3.90 0.00", "O 0.57 -1.84 0.00", "C 1.78 -2.49 0.00", "N 1.84 0.41 0.00", "C 2.99 -0.27 0.00", "C 0.62 2.51 0.00", "C 1.84 1.75 0.00", "C 0.63 3.90 0.00", "C 2.97 -1.73 0.00", "C 4.28 0.38 0.00", "C 3.06 2.50 0.00", "C 4.29 1.79 0.00", "C -4.28 -0.38 0.00", "C -4.29 -1.79 0.00", "C -3.06 -2.50 0.00", "C -2.99 0.27 0.00", "N -1.84 -0.41 0.00", "C -2.97 1.73 0.00", "C -0.63 -3.90 0.00", "C -1.84 -1.75 0.00", "C -0.62 -2.51 0.00"], "landing_from_above": ["Li 0.00 0.00 -0.01", "C -1.79 2.50 -0.01", "O -0.56 1.85 -0.01", "C -1.81 3.90 0.00", "C 1.81 -3.90 0.01", "O 0.56 -1.85 0.00", "C 1.79 -2.50 0.00", "N 1.85 0.43 -0.01", "C 3.00 -0.27 -0.01", "C 0.65 2.54 -0.01", "C 1.86 1.79 -0.01", "C 0.63 3.92 0.00", "C 2.97 -1.73 -0.01", "C 4.27 0.38 -0.01", "C 3.08 2.51 -0.01", "C 4.30 1.79 -0.01", "C -4.27 -0.38 -0.01", "C -4.30 -1.79 0.00", "C -3.08 -2.51 0.00", "C -3.00 0.27 -0.01", "N -1.85 -0.43 -0.01", "C -2.97 1.73 -0.01", "C -0.63 -3.92 0.01", "C -1.86 -1.79 0.00", "C -0.65 -2.54 0.00"]}, "run_times": ["relaxation with r²SCAN+rVV10 in our DFT code (2 atoms): 4 s on 8 vCPUs (AMD EPYC).", "starting structures, relaxed by the learned potential PET-MAD-S 1.6 (70 atoms): 54 s on 4 vCPUs (AMD EPYC).", "r²SCAN+rVV10 relaxations in our DFT code, with searches for lower electronic states, 8 runs (70 to 71 atoms): 122 to 412 s each on 16 vCPUs (AMD EPYC, Intel Xeon).", "a search for resting places and paths, by the learned potential PET-MAD-S 1.6 (71 atoms): 80 s on 8 vCPUs (Intel Xeon).", "single points in our DFT code, with searches for lower electronic states, by r²SCAN+rVV10, rev-vdW-DF2, RPBE, 3 runs (1 to 71 atoms): 74 to 424 s each on 16 vCPUs (AMD EPYC, Intel Xeon).", "HSE06+rVV10 single point in our DFT code, started from r²SCAN+rVV10's, with searches for lower electronic states (71 atoms): 1,127 s on 16 vCPUs (Intel Xeon).", "HSE06+rVV10 single point in our DFT code, started from r²SCAN+rVV10's, with searches for lower electronic states, 2 runs (1 to 70 atoms): 17 to 43 s each on one H200.", "r²SCAN+rVV10 relaxation of the solid metal in our DFT code (1 atoms): 17 s on 8 vCPUs (AMD EPYC)."]}